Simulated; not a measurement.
{"formula": "Rb4H2S", "space_group": "I4_1/amd", "property": "refractive index and optical absorption", "method": {"name": "r²SCAN+rVV10 by independent particles, moved to HSE06's gap, without excitons, local fields, phonons or spin–orbit coupling", "program": "dft", "known_error": "In our tests on 54 crystals with direct gaps over 1.2 eV, it missed the refractive index measured below the gap by 3% on average, while Abbe numbers were about a quarter too high, and absorption near the edge was often only half the measured."}, "notes": ["The onsets share the error of HSE06's gap. In our tests on 150 semiconductors to which it gave 1 to 4 eV, HSE06 missed the measured gap by 0.3 eV on average, and was up to about 1 eV too narrow in ionic ones.", "Coordinates of k are in the reciprocal axes of the conventional cell.", "The remaining notes are on the crystal's structure and ground state.", "The gap in r²SCAN+rVV10 is typically 20 to 30% too narrow, by our tests."], "structure": {"origin_choice": 2, "cell": {"a": 9.765, "c": 9.397}, "sites": [["Rb", "16h", 0, 0.0711, 0.6942], ["H", "8c", 0, 0, 0], ["S", "4b", 0, 0.25, 0.375]], "relaxed_in": "r²SCAN+rVV10", "starting_structure": "a calculated one from the Alexandria database"}, "values": {"refractive_index_at_long_wavelengths": 1.69, "electronic_permittivity": 2.87, "refractive_index_at_589_nm": 1.75, "refractive_index_at_589_nm_by_polarisation": {"across c": 1.77, "along c": 1.72}, "birefringence_at_long_wavelengths": 0.033, "birefringence_at_589_nm": 0.044, "abbe_number": 15, "onset_of_direct_absorption_at_1_per_μm_eV": 3.98, "onset_above_band_gap_eV": 0.01, "onset_of_direct_absorption_at_10_per_μm_eV": 4.01, "direct_absorption_at_589_nm_per_μm": 0, "efficiency_of_an_ideal_solar_cell_0.5_μm_thick_by_direct_absorption_percent": 0.0}, "ground_state": {"method": "r²SCAN+rVV10", "program": "dft", "energy_above_hull_meV_per_atom": 34, "magnetic_order": "none"}, "notes_on_the_results": {"notes": ["Every transition is moved up by 0.72 eV, which makes the least direct gap 3.98 eV, as in HSE06. That is also its band gap.", "The transition across r²SCAN+rVV10's least direct gap, at the zone-boundary point k = (0.5, 0, 0.5), is forbidden or nearly so: its Kane energy 2|p|²/m is under 0.01 eV. The first transition at that point whose mean Kane energy is 1 eV or more lies 0.06 eV higher. But absorption is strong just above that gap, so the transition across the least direct gap doesn't describe the edge.", "The polarisations' onsets lie close together: their spread, from where one reaches 1 per μm to where all do, is 0.01 eV.", "Up to 11 eV, the mean ε₂, smoothed by 0.1 eV, has 5 peaks, of which the lowest in energy and the most prominent are 2.8 at 4.1 eV, 3.2 at 5.1 eV, 2.3 at 6.6 eV and 2.8 at 7.7 eV."]}, "run_times": {"this_property": ["HSE06 single point with band energies (14 atoms, 16 k-points, bands at 2 k-points): 10 s on 16 vCPUs (Intel Xeon).", "r²SCAN+rVV10 single point with independent-particle optics (14 atoms, 32 k-points, 122 bands, k·p interpolation between the k-points): 47 s on 4 vCPUs (Intel Xeon).", "r²SCAN+rVV10 single point with independent-particle optics (14 atoms, 32 k-points, 1 k-point for the optics, 33 empty bands): 36 s on 4 vCPUs (Intel Xeon).", "Together these used 8.2 vCPU-minutes."]}}